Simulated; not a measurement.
{"formula": "Zn2BeO3", "space_group": "Imm2", "property": "lattice thermal conductivity", "of": {"temperature_K": 300}, "method": {"name": "the phonons' Boltzmann equation with three-phonon, four-phonon and isotope scattering, and wave-like tunnelling between branches, on forces from r²SCAN", "program": "The DFT code, phono3py 4.13 and FourPhonon 1.3, with our own scripts for the force constants", "known_error": "In our test of r²SCAN near 300 K on 44 crystals that are bonded in three dimensions, it lay typically 13% above single crystals' measured values and 50% above polycrystals', and one in ten was off by a factor of 2."}, "notes": ["Zn and Be are ordered here on sites with like surroundings, over which a real sample may mix them at random. The conductivity is the ordered model's. Scattering by disorder is left out, so the disordered alloy's may be several times lower, above all where it mixes unlike masses.", "The conductivity is a mean over directions, for the perfect lattice as it is at 0 K, whether or not that survives to this temperature.", "The force constants were fitted to the forces in 244 randomly displaced supercells, with Born charges found by perturbation theory with r²SCAN.", "The strongest bonds set the cubic forces' share, which says little of a loosely held atom.", "The carriers' medians are weighted by the heat that each mode carries, and that of the free path needn't be the product of the other two. These medians follow whichever modes still carry the heat, so more scattering can raise them.", "Branches are counted from the lowest at each wavevector.", "The phonons' mesh has 2,210 wavevectors, and a listed mode's share of the heat is that of all its equivalent wavevectors together. The modes nearest Γ also stand for the longer waves that the mesh misses, so their shares, and those of the lowest frequencies, depend on the mesh.", "Tunnelling between branches is in the conductivity, and is left out of the shares of the heat and of the medians.", "The grains' walls are taken to scatter every phonon. The values by axis within one grain have the bulk crystal's tunnelling.", "An element's sites are numbered in the order in which the structure lists them.", "Wavevectors q are in the reciprocal axes of the conventional cell. After ≡ comes the shortest equivalent one.", "The remaining notes are on the crystal's structure and ground state.", "The gap of an oxide of Zn, Cd, In or tetravalent Sn in r²SCAN is often half the real one."], "values": {"conductivity_W_per_m_K": 23, "conductivity_by_axis_W_per_m_K": {"a": 25, "b": 23, "c": 21}, "isotopically_pure_conductivity_W_per_m_K": 25, "conductivity_in_100_nm_grains_W_per_m_K": 13, "conductivity_by_axis_within_one_100_nm_grain_W_per_m_K": {"a": 17, "b": 11, "c": 10}, "frequency_below_which_heat_is_carried_in_100_nm_grains_cm-1": {"50%": 109, "90%": 322}, "percent_of_heat_by_the_lowest_three_branches_in_100_nm_grains": 67, "lattice_thermal_diffusivity_mm2_per_s": 7.6, "isochoric_heat_capacity_MJ_per_m3_K": 3.0, "heat_carriers": {"median_free_path_nm": 79, "median_speed_km_per_s": 3.4, "median_lifetime_ps": 20, "percent_of_heat_capacity_that_carries_half_the_heat": 1.2}, "frequency_below_which_heat_is_carried_cm-1": {"50%": 83, "90%": 184}, "percent_of_heat_by_frequency_cm-1": {"0 to 50": 20, "50 to 100": 40, "100 to 150": 24, "150 to 200": 6, "200 to 250": 2, "250 to 300": 1, "300 to 350": 1, "over 350": 5}, "percent_of_heat_by_branch": {"1": 28, "2": 25, "3": 26, "4": 9, "5": 3, "6": 1, "7 to 18": 7}, "modes_that_carry_the_most_heat": [{"branch": 3, "at": "q = (0, 1/5, 0)", "equivalent_wavevectors": 2, "frequency_cm-1": 56, "speed_km_per_s": 7.4, "lifetime_ps": 100, "percent_of_heat": 3.3}, {"branch": 3, "at": "q = (1/17, 1/5, 1/13)", "equivalent_wavevectors": 8, "frequency_cm-1": 78, "speed_km_per_s": 6.8, "lifetime_ps": 39, "percent_of_heat": 2.9}, {"branch": 3, "at": "q = (0, 0, 1/13)", "equivalent_wavevectors": 2, "frequency_cm-1": 40, "speed_km_per_s": 6.7, "lifetime_ps": 100, "percent_of_heat": 2.0}, {"branch": 3, "at": "q = (0, 1/5, 1/13)", "equivalent_wavevectors": 4, "frequency_cm-1": 75, "speed_km_per_s": 7.7, "lifetime_ps": 36, "percent_of_heat": 2.0}, {"branch": 1, "at": "q = (0, 0, 1/13)", "equivalent_wavevectors": 2, "frequency_cm-1": 22, "speed_km_per_s": 3.8, "lifetime_ps": 290, "percent_of_heat": 1.8}, {"branch": 3, "at": "q = (1/17, 1/5, 0)", "equivalent_wavevectors": 4, "frequency_cm-1": 62, "speed_km_per_s": 6.4, "lifetime_ps": 46, "percent_of_heat": 1.8}, {"branch": 1, "at": "q = (1/17, 1/5, 0)", "equivalent_wavevectors": 4, "frequency_cm-1": 33, "speed_km_per_s": 3.6, "lifetime_ps": 120, "percent_of_heat": 1.5}, {"branch": 2, "at": "q = (0, 1/5, 0)", "equivalent_wavevectors": 2, "frequency_cm-1": 33, "speed_km_per_s": 4.4, "lifetime_ps": 110, "percent_of_heat": 1.3}], "heat_capacity_weighted_anharmonic_linewidth_percent_of_frequency": 1.0, "cubic_forces_at_classical_thermal_displacements_percent_of_harmonic": 18, "four_phonon_percent_of_heat_carrying_phonons_scattering": 6, "tunnelling_percent_of_conductivity": 1}, "structure": {"cell": {"a": 2.985, "b": 9.104, "c": 4.371}, "sites": [["Zn", "4d", 0, 0.3382, 0], ["Be", "2a", 0, 0, 0.0028], ["O", "2b", 0, 0.5, 0.298], ["O", "4d", 0, 0.1483, 0.2114]], "relaxed_in": "r²SCAN", "starting_structure": "a calculated one from the Alexandria database"}, "ground_state": {"method": "r²SCAN", "program": "dft", "energy_above_hull_meV_per_atom": 64, "magnetic_order": "none"}, "notes_on_the_results": {"notes": ["The conductivity would be 7% higher without four-phonon scattering, and 2% lower in the relaxation-time approximation.", "Our own correction for the longest sound waves, which phono3py's mesh samples poorly, gives 11% of the conductivity.", "By the fitted force constants, the lowest optical mode at Γ is 120 cm⁻¹, moving the atoms mostly along a, with 91% of its kinetic energy on Zn; and the lowest mode of the waves that double the cell, at the zone-boundary point q = (0, 0, 1) ≡ (0, 1, 0), is 79 cm⁻¹, moving the atoms mostly along a, with 72% of its kinetic energy on Zn and 23% on O (14% on O2).", "A separate calculation of its harmonic spectrum, by frozen waves, found no imaginary mode at its own wavevectors."]}, "run_times": {"this_property": ["Drawing of randomly displaced supercells: 2 s on 4 vCPUs (AMD EPYC).", "r²SCAN single point, 248 runs: from 5 s (18 atoms, 18 k-points) to 22 s (30 atoms, 32 k-points) on 4 vCPUs (AMD EPYC), summing to 36 min.", "r²SCAN DFPT permittivity and Born charges with their ground state (6 atoms, 243 k-points, further k-points of its own for the field's response): 22 s on 4 vCPUs (AMD EPYC).", "phono3py and FourPhonon, phonon Boltzmann transport with three-phonon scattering and randomly sampled four-phonon processes, after a fit of force constants to given forces (6 atoms, 2,210 three-phonon q-points): 8.2 min on 16 vCPUs (AMD EPYC).", "Together these used 4.6 vCPU-hours."]}}